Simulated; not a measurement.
{"formula": "FeNi", "space_group": "P4/mmm", "property": "vacancy", "of": {"defect": "Fe vacancy", "charge": 0}, "method": {"name": "r²SCAN supercell, relaxed in a fixed cell", "program": "dft", "known_error": "In 25 pure metals the vacancy's energy was 0.3 eV from the measured one on average and up to 1.1 eV off; no alloy or metallic compound was checked, and of magnetic compounds only two oxides, whose O vacancies were 0.3 and 0.9 eV too high."}, "notes": ["It is in a ferromagnetic supercell of 64 atoms that repeats every 10.0 Å.", "In the compound the chemical potential of Fe is at most its element's, and wherever it is lower, the vacancy costs less by as much.", "The remaining notes are on the crystal's structure and ground state.", "r²SCAN can give a metal moments that are too large, or that the real one lacks, and can choose the wrong order."], "structure": {"cell": {"a": 2.513, "c": 3.533}, "sites": [["Fe", "1a", 0, 0, 0], ["Ni", "1d", 0.5, 0.5, 0.5]], "relaxed_in": "r²SCAN", "starting_structure": "a measured one from the Crystallography Open Database"}, "values": {"formation_energy_with_its_atom_put_in_its_element_eV": 1.96, "the_same_with_no_atom_moved_eV": 2.15, "element_as": "ferromagnetic bcc Fe (space group Im-3m)", "change_of_net_moment_muB": -1.8}, "ground_state": {"method": "r²SCAN", "program": "dft", "energy_above_hull_meV_per_atom": 0, "magnetic_order": "ferromagnetic"}, "notes_on_the_results": {"notes": ["Relaxing moves the nearest atoms: 8 Ni by 0.01 Å outwards on average; 4 Fe by 0.17 Å inwards on average.", "A learned potential (PET-OMat) gave DFT its first guess, and found no other low minimum by pushing the atoms around this vacancy."]}, "run_times": {"this_property": ["The learned potential PET-OMat, relaxations of a supercell with a vacancy (63 atoms, 1 defect position): 38 s on 16 vCPUs (AMD EPYC).", "r²SCAN relaxation in a fixed cell, 2 runs (3×3×3 k-mesh, spin-polarised): 51 s (64 atoms, 4 steps) and 73 s (63 atoms, 5 steps) on 16 vCPUs (AMD EPYC).", "r²SCAN single point, 2 runs (2 atoms, spin-polarised): 6 s (864 k-points) and 14 s (6,144 k-points) on 4 vCPUs (AMD EPYC).", "r²SCAN single point, 2 runs (63 atoms, spin-polarised): 39 s (3×3×3 k-mesh) and 2.4 min (192 k-points) on 16 vCPUs (AMD EPYC).", "Together these used 94 vCPU-minutes.", "Its runs, timed or not, include those on the perfect crystal, but not any shared ones behind its element's energy."]}}